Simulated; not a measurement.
{"formula": "BiSbTe3", "space_group": "P2/m", "property": "point defect", "of": {"defect": "Pb on Bi's site"}, "method": {"name": "r²SCAN+rVV10 supercell at one k-point, searched from several starting structures in PBEsol, corrected for its size, and set against HSE06's band edges, with the energies of the states that are stable or nearly so from a larger supercell of 100 atoms", "program": "VASP 6.6.1, with our DFT code for the band edges and the permittivity, and pydefect 0.10.1 for the correction", "known_error": "Twenty-four acceptors' levels were 0.26 eV from measured ones on average, and mostly too deep; formation energies were 0.5 eV off for Schottky and Frenkel pairs, nearly all in halides, and a like calculation of neutral oxygen vacancies was 0.8 eV off; those tests had no larger supercell, with which 21 acceptors' error fell from 0.22 to 0.16 eV."}, "notes": ["Spin–orbit coupling is left out, and could move a level in the 6p shell of Pb by half an eV or more, though hardly one in its 6s shell.", "Only the nearest neighbours are listed, so longer bonds may be left out.", "The remaining notes are on the crystal's structure and ground state.", "The ground state's two gaps alone don't show whether spin–orbit coupling has inverted the bands.", "Without spin–orbit coupling, the gap in r²SCAN+rVV10 of a compound of Pb, Bi or Po can be far wider than the real one, as it is in PbTe and Bi₂Te₃.", "With spin–orbit coupling a gap in r²SCAN+rVV10 is usually too narrow, unless the bands are inverted, so it needn't be nearer the real one than the gap without."], "caution": "Some of these results are doubtful; see the notes after them.", "structure": {"cell": {"a": 7.521, "b": 4.338, "c": 10.715, "beta": 103.49}, "sites": [["Bi", "2m", 0.3964, 0, 0.1946], ["Sb", "2n", 0.1015, 0.5, 0.8087], ["Te", "1a", 0, 0, 0], ["Te", "1e", 0.5, 0.5, 0], ["Te", "2m", 0.207, 0, 0.6467], ["Te", "2n", 0.2762, 0.5, 0.3593]], "relaxed_in": "r²SCAN+rVV10", "starting_structure": "an ordered model of a disordered alloy, made by putting other elements into a structure from the Materials Project or the Crystallography Open Database and relaxing it with the learned potential PET-OMat"}, "values": {"host_band_gap_eV": 0.63, "stable_charges": [0, -1], "transition_levels": [{"charges": "0/-1", "above_valence_band_eV": 0.0, "below_conduction_band_eV": 0.63, "kind": "shallow acceptor"}], "formation_energy_with_fermi_level_at_valence_band_top_eV": {"0": 0.3, "-1": 0.3}, "formation_energy_with_fermi_level_in_mid_gap_eV": -0.02, "growth_for_these_energies": {"favours_the_defect": "most", "chemical_potentials_from_elements_at_0_K_eV": {"Pb": -1.01, "Bi": -0.67}, "in_equilibrium_with": ["elemental Te", "solid BiSb₃Te₆ from the Materials Project", "solid PbBi₆Te₁₀ from the Materials Project"]}}, "ground_state": {"method": "r²SCAN+rVV10", "program": "our DFT code", "energy_above_hull_meV_per_atom": 0, "magnetic_order": "none"}, "notes_on_the_results": {"notes": ["Charges from +1 to −1 were calculated, in a supercell of 50 atoms whose images lie 11.5 Å apart. There, at one mean-value k-point, away from Γ, VASP relaxed 17 defect structures with PBEsol, and then, with r²SCAN+rVV10, the best at each charge that the defect held. A relaxation stops, often at its first step in the second functional, once it is predicted to gain under 4 meV more in the first or 8 meV in the second, and that gain is counted. One that runs out of steps may have up to 50 meV left. The size correction (after Kumagai and Oba) uses a static permittivity of 23 to 154 by axis, from our DFT code's perturbation theory with r²SCAN. That functional gives this crystal a direct gap of only 0.49 eV, so the permittivity is a rough one, from a coarse k-mesh that avoids the points of high symmetry.", "Aligned by the mean electrostatic potential, HSE06's valence-band top lies 0.14 eV below r²SCAN+rVV10's, and its conduction-band bottom 0.04 eV above r²SCAN+rVV10's, whose gap is 0.46 eV with the supercell's settings. These values leave out spin–orbit coupling, which narrows the ground state's gap by 0.37 eV. Unless it is said below, a deep level stays put while those edges move, so its depth changes by that edge's shift.", "With r²SCAN+rVV10, VASP also relaxed the states that are stable or nearly so in a larger supercell, of 100 atoms whose images lie 15.1 Å apart, and corrected them likewise. That changed their energies by +0.02 eV at −1. The results include those changes, while the structures and any other state's energy are the first cell's. Counting from the valence-band top, the first cell alone gave (0/−1) shallow, under 0.01 eV from the valence-band top by a hydrogen-like model.", "The level (0/−1) is shallow: no deeper state of its hole was found by a search that began in PBEsol, and a hydrogen-like model with a calculated band mass of 0.18 free-electron masses binds it by under 0.01 eV.", "At a charge of −1, it has 6 Te at 3.12 to 3.31 Å, where Bi had 6 Te at 3.06 to 3.23 Å.", "With the Fermi level less than 0.34 eV below the conduction-band bottom its energy is below zero, so it would form until it had pushed the Fermi level back."]}, "run_times": {"this_property": ["Our DFT code, r²SCAN single point, 2 runs (10 atoms): 9 s (30 k-points) and 19 s (120 k-points) on 4 vCPUs (AMD EPYC).", "Our DFT code, r²SCAN single point with band energies (10 atoms, 72 k-points, bands at 124 k-points): 15 s on 16 vCPUs (AMD EPYC).", "Our DFT code, r²SCAN single point with band energies, 3 runs (10 atoms): from 14 s (70 k-points, bands at 4 k-points) to 20 s (72 k-points, bands at 33 k-points) on 4 vCPUs (AMD EPYC), summing to 49 s.", "Our DFT code, HSE06 single point with band energies (10 atoms, 50 k-points, bands at 7 k-points): 4.8 min on 16 vCPUs (AMD EPYC).", "Our DFT code, r²SCAN DFPT permittivity and Born charges with their ground state (10 atoms, 30 k-points): 2.0 min on 16 vCPUs (AMD EPYC).", "Our DFT code, r²SCAN DFPT Γ-point phonons with their ground state (10 atoms, 30 k-points): 6.3 min on 16 vCPUs (AMD EPYC).", "pydefect, finite-size charge corrections, 17 runs: 3 to 4 s each on 4 vCPUs (Intel Xeon), summing to 54 s.", "Its runs, timed or not, include those on the perfect crystal, and any on an element, but not those behind its hull of competing phases."]}}